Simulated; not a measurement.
{"formula": "DyBi2O4I", "space_group": "P4/mmm", "property": "point defect", "of": {"defect": "Eu on Bi's site"}, "method": {"name": "r²SCAN supercell at one k-point, searched from several starting structures in PBEsol, corrected for its size, and set against HSE06's band edges", "program": "VASP 6.6.1, with our DFT code for the band edges and the permittivity, and pydefect 0.10.1 for the correction", "known_error": "Levels of a 4f shell weren't checked against measurement, but in r²SCAN Eu's lay 1.1 and 2.9 eV nearer the valence band, in two crystals, than an empirical model of spectra puts them; formation energies were 0.5 eV off for Schottky and Frenkel pairs, nearly all in halides, and a like calculation of neutral oxygen vacancies was 0.8 eV off."}, "notes": ["Charges from 0 to −2 were calculated, in a supercell of 64 atoms whose images lie 11.1 Å apart. There, at one mean-value k-point, away from Γ, VASP relaxed seven defect structures with PBEsol, and then, with r²SCAN, the best at each charge that the defect held. A relaxation stops, often at its first step in the second functional, once it is predicted to gain under 4 meV more in the first or 8 meV in the second, and that gain is counted. One that runs out of steps may have up to 50 meV left. The size correction (after Kumagai and Oba) uses a static permittivity of 18 to 29 by axis.", "The competing phases have Dy only as trivalent, so a real phase with another valence could raise the defect's least cost.", "Each charge's spin was set by Hund's rule. An electron that might trap itself beside it wasn't sought. Only the nearest neighbours are listed, so longer bonds may be left out.", "The remaining notes are on the crystal's structure and ground state.", "Dy is calculated as trivalent, with its 4f electrons held in the core, so their moment and levels are left out. Its PAW file is pslibrary's, regenerated with an added f projector that was set by agreement with VASP.", "The gap in r²SCAN is typically 20 to 30% too narrow, by our tests.", "With spin–orbit coupling a gap in r²SCAN is usually too narrow, so it needn't be nearer the real one than the gap without.", "The ground state's values with spin–orbit coupling are our DFT code's without it, plus the changes that VASP finds in r²SCAN, since our DFT code can't add it with our PAW files that hold 4f electrons in the core."], "caution": "The crystal's structure or ground state is in some doubt; see the notes after the results.", "values": {"host_band_gap_eV": 2.17, "stable_charges": [0, -1], "further_charges_may_be_stable": true, "transition_levels": [{"charges": "0/-1", "above_valence_band_eV": 1.62, "below_conduction_band_eV": 0.55}], "formation_energy_with_fermi_level_at_valence_band_top_eV": {"0": 0.38, "-1": 2.0, "-2": 5.02}, "formation_energy_with_fermi_level_in_mid_gap_eV": 0.38, "growth_for_these_energies": {"favours_the_defect": "most", "chemical_potentials_from_elements_at_0_K_eV": {"Eu": -4.35, "Bi": 0.0}, "in_equilibrium_with": ["elemental Bi", "I₂ gas at 1000 K and 1 bar", "solid Dy₂O₃ from the Materials Project", "solid EuBi₂O₄I from the Materials Project"]}, "unpaired_electrons": {"0": 6, "-1": 7}, "capture_of_a_carrier": {"charge_before": -1, "captures": "hole", "zero_phonon_line_eV": 1.62, "relaxation_energy_eV": 0.36, "mean_phonon_energy_meV": 48, "huang_rhys_factor": 7.4, "classical_barrier_to_nonradiative_capture_eV": 1.12, "emission_peak_if_radiative_eV": 1.26, "emission_width_at_300_K_eV": 0.36}}, "structure": {"cell": {"a": 3.907, "c": 9.677}, "sites": [["Dy", "1a", 0, 0, 0], ["Bi", "2h", 0.5, 0.5, 0.2543], ["O", "4i", 0, 0.5, 0.1414], ["I", "1b", 0, 0, 0.5]], "relaxed_in": "r²SCAN", "starting_structure": "a measured one from the Crystallography Open Database"}, "ground_state": {"method": "r²SCAN", "program": "our DFT code", "energy_above_hull_meV_per_atom": 0, "magnetic_order_without_4f_moments": "none"}, "notes_on_the_results": {"notes": ["Aligned by the mean electrostatic potential, HSE06's valence-band top lies 0.35 eV below r²SCAN's, and its conduction-band bottom 0.10 eV above r²SCAN's, whose gap is 1.72 eV with the supercell's settings. These values leave out spin–orbit coupling, which narrows the ground state's gap by 0.36 eV. The 4f electrons of Dy are held in the core, so any band edge, level or trapping that they would bring is left out. Unless it is said below, a deep level stays put while those edges move, so its depth changes by that edge's shift.", "At a charge of 0, with six unpaired electrons and 96% of the atoms' spin on one Eu, it has 4 O at 2.28 to 2.31 Å, where Bi had 4 O at 2.24 Å. At a charge of −1, with seven unpaired electrons and 95% of the atoms' spin on one Eu, it has 4 O at 2.39 Å, where Bi had 4 O at 2.24 Å.", "At a charge of −1 the defect can capture a hole from the valence-band top, which frees 1.62 eV. The atoms then move, by 2.1 amu^½ Å in mass-weighted distance, and give 0.36 eV to phonons, so the emission peaks at 1.26 eV. Of that relaxation, 0.22 eV is the correction for the cell's size, mostly for the ions' polarisation beyond it. The motion and its forces are only those within the cell. By the forces that set off that motion, the phonons' mean energy is 48 meV, and so the Huang–Rhys factor is 7.4. That makes the band 0.31 eV wide at half its height in the cold, and 0.36 eV at 300 K. The two states' parabolas cross 1.1 eV up, which is the classical barrier to capture without light. Any error in HSE06's gap passes into these energies. Stiff modes rule the phonons' mean energy, so the Huang–Rhys factor is a lower bound. This isn't the light of a transition within Eu's own d or f shells, which wasn't calculated. In our tests in GaN, this method's emission peaks were 0.15 to 0.9 eV too low.", "Where Eu has a partly filled d or f shell, its levels are less sure, since r²SCAN misplaces such a shell. Spin–orbit coupling is left out, though it is strong in the f shell of Eu. No run was made at a positive charge, since the search stops where PBEsol shows no level of the defect's own for more holes, so such a state isn't ruled out.", "I₂ and O₂ are taken as no richer than at 1000 K and 1 bar, and all else is at 0 K. With the Fermi level less than 0.17 eV below the conduction-band bottom its energy is below zero, so it would form until it had pushed the Fermi level back.", "The remaining notes are on the crystal's structure and ground state.", "The ground state's band edges weren't searched for again with spin–orbit coupling, so its gap with that may be too wide."]}, "run_times": {"this_property": ["Our DFT code, r²SCAN single point, 2 runs (8 atoms): 6 s (64 k-points) and 8 s (256 k-points) on 4 vCPUs (AMD EPYC).", "Our DFT code, HSE06 single point with band energies (8 atoms, 64 k-points, bands at 1 k-point): 21 s on 16 vCPUs (AMD EPYC).", "Our DFT code, r²SCAN single point with band energies (8 atoms, 128 k-points, bands at 4 k-points): 7 s on 4 vCPUs (AMD EPYC).", "Our DFT code, r²SCAN DFPT Γ-point phonons, permittivity and Born charges with their ground state (8 atoms, 100 k-points, 400-point k-mesh for the field's response in a reduced basis, 864-point k-mesh for the sum of the electric susceptibility): 1.9 min on 16 vCPUs (AMD EPYC).", "pydefect, finite-size charge corrections, 8 runs: 2 to 3 s each on 4 vCPUs, summing to 18 s.", "Its runs, timed or not, include those on the perfect crystal, and any on an element, but not those behind its hull of competing phases."]}}